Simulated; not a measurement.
{"formula": "Sr2NbN3", "space_group": "Cmc2_1", "property": "large polarons", "method": {"name": "r²SCAN, by Fröhlich's model and Feynman's solution of it, from the band masses, the Born charges and the vibrations at Γ", "program": "dft", "known_error": "In our tests on six simple semiconductors and halides, the electrons' coupling lay within 20% of the value that follows from measurements in five (listed by Devreese, arXiv:cond-mat/0004497) and was half of it in CuCl (whose measured phonon we took from memory), and holes, edges of d or f bands and compounds of Pb, Bi or Po weren't tested."}, "notes": ["Masses are in electron masses, at the polar phonons' energy from each band edge, and α is the Fröhlich coupling. The model leaves out short-range forces, which can trap a carrier whatever its α.", "Here k is in the reciprocal vectors of the cell that is given.", "The remaining notes are on the crystal's structure and ground state.", "The gap in r²SCAN is typically 20 to 30% too narrow, by our tests."], "caution": "The crystal's structure or ground state is in some doubt; see the notes after the results.", "values": {"electron_frohlich_coupling": 1.64, "electron_polaron_binding_meV": 99, "electron_polaron_mass_m_e": 1.3, "hole_frohlich_coupling": 3.63, "hole_polaron_binding_meV": 228, "hole_polaron_mass_m_e": 11, "mean_longitudinal_polar_phonon_meV": 59}, "structure": {"cell": {"a": 11.788, "b": 6.886, "c": 5.557}, "sites": [["Sr", "8b", 0.1611, 0.1704, 0], ["Nb", "4a", 0, 0.3446, 0.5278], ["N", "4a", 0, 0.3911, 0.8766], ["N", "8b", 0.1365, 0.1977, 0.4704]], "relaxed_in": "r²SCAN", "starting_structure": "a guess, made by putting other elements into a known structure and scaling its cell"}, "ground_state": {"method": "r²SCAN", "program": "dft", "energy_above_hull_meV_per_atom": 0, "magnetic_order": "none"}, "notes_on_the_results": {"notes": ["ε∞ is 5.15 and ε₀ is 11.4, and 1/ε∞ − 1/ε₀, as a mean over directions, is 0.106. The longitudinal polar modes that screen most lie between 24 and 96 meV. One mean stands for them only roughly.", "Electrons, at Γ: the conductivity mass is 0.93, and α uses ⟨√m⟩² = 0.95. Summed over the polar modes, α is 1.64, and with a mean phonon of 59 meV the length √(ħ/2mω) is 8.2 Å. The polaron is bound by 99.4 meV, and its mass is 1.3. Another valley at a point near k = (1, 0.15, 0), 0.07 eV further from the gap, is left out.", "Holes, at the zone-boundary point k = (1, 0, 0): the conductivity mass is 4.5, and α uses ⟨√m⟩² = 4.8. Summed over the polar modes, α is 3.63, and with a mean phonon of 60 meV the length √(ħ/2mω) is 3.7 Å. The polaron is bound by 228 meV, and its mass is 11. By direction and band, the masses run from about 3.5 to 10 or more, so one mass stands for them only roughly. So heavy a carrier, with so short a length, may really be a small polaron, which this model doesn't describe.", "The remaining notes are on the crystal's structure and ground state.", "The crystal's relaxation moved far from the starting structure."]}, "run_times": {"this_property": ["r²SCAN DFPT Γ-point phonons, permittivity and Born charges with their ground state (12 atoms, 72 k-points, further k-points of its own for the field's response): 32 s on 16 vCPUs (Intel Xeon).", "r²SCAN single point with band energies, 5 runs (12 atoms, 48 k-points): from 24 s (bands at 17 k-points) to 43 s (bands at 56 k-points) on 4 vCPUs (Intel Xeon), summing to 2.7 min.", "Together these used 19 vCPU-minutes."]}}